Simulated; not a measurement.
{"material": "amorphous Al₆₀Ca₄₀ oxynitride with 32% N", "family": "silicate glasses and oxynitrides", "design": {"base": "Al", "second": "Ca", "second_percent": 40, "third": null, "third_percent": 0, "fourth": null, "fourth_percent": 0, "nitrogen": 32}, "nominal_atomic_percent": {"Al": 28.29, "Ca": 18.86, "N": 16.91, "O": 35.93}, "method": "One cell of this glass, which learned potentials quenched from the melt and DFT then relaxed. One cell's values scatter about the glass's. Springs kept the hot anions from pairing. So fast a quench leaves more disorder than a real glass has, and the composition may really crystallise or unmix. VASP then calculated the cells in r²SCAN+rVV10 at one k-point, without spin. A cell counts as relaxed if no force is over 0.15 eV/Å. A learned potential proposes how the ions follow a strain or a field, and directions in which it slides are pinned. That can leave one cell's modulus a fifth too high. The moduli are Voigt's averages, an upper bound. Neighbours are counted within 1.32 times the cation's usual distance to its three nearest anions, and their means are over the cations. The mean bond length averages each kind of bond's median. The formation energy is from the elements' crystals and molecules, whose runs had their own cutoff and k-meshes, with no correction. The electrons' responses are plain r²SCAN's. The spectrum is of independent electrons on a finer mesh, with the empty bands raised by HSE06's shift. Tauc's line is fitted where α is 30,000 to 200,000 per cm, and no gap is given where it ends well below the cells' lowest transitions. The index is at 633 nm, from ε∞ in a finite field, with that spectrum's dispersion.", "check_against_measurements": {"summary": "Against measurements on dense films and bulk glasses of oxides and oxynitrides, this method's mean error, and its root-mean-square error in a change, were: density 1% low and 5% (45 cases); Young's modulus 18% low and 21% (29 cases); index 1% high and 3% (34 cases); dielectric constant κ 3% low and 37% (76 cases); Tauc gap 13% low and 23% (31 cases, and 1 with no value). Over amorphous materials of all sorts, they were 1% high and 2% for 50 bond lengths, and 1% high and 13% for 53 coordination numbers. No formation energy or thermal conductivity was compared.", "properties": {"density": {"bar": "met", "least_change_taken_as_resolved": "12%"}, "Young's modulus": {"bar": "missed, with an error in a change of 21% (23% among films), against a bar of 11% and 64% for predicting no change", "least_change_taken_as_resolved": "26%"}, "refractive index": {"bar": "missed, with an error in a change of 4.1% among films, against a bar of 3.5% and 19% for predicting no change", "least_change_taken_as_resolved": "7%"}, "dielectric constant κ": {"bar": "missed, with an error in a change of 37% (45% among films), against a bar of 15% and 90% for predicting no change", "least_change_taken_as_resolved": "45%"}, "Tauc gap": {"bar": "missed, with an error in a change of 23%, against a bar of 9% and 39% for predicting no change", "least_change_taken_as_resolved": "26%"}, "mean bond length": {"bar": "missed, with an error in a change of 2.7% among films, against a bar of 2% and 22% for predicting no change", "least_change_taken_as_resolved": "4%"}, "mean coordination number": {"bar": "missed, with an error in a change of 13% (15% among films), against a bar of 10% and 69% for predicting no change", "least_change_taken_as_resolved": "17%"}}}, "atoms_in_the_cell": {"Al": 29, "Ca": 19, "N": 17, "O": 37}, "density_g_per_cm3": 2.975, "youngs_modulus_gpa": 116.214, "mean_coordination": 4.792, "mean_bond_length_angstrom": 2.112, "formation_energy_ev_per_atom": -2.628, "static_dielectric_constant": 10.459, "refractive_index": 1.846, "tauc_gap_ev": 4.385, "bulk_modulus_gpa": 87.034, "shear_modulus_gpa": 45.487, "electronic_dielectric_constant": 3.31, "hse06_gap_between_levels_at_gamma_ev": 3.606, "failures": [], "structure_from_the_learned_potential": {"cubic_cell_side_angstrom": 10.99, "positions_angstrom": {"Al": [[2.898, 2.274, 9.93], [10.106, 5.44, 2.088], [5.695, 2.769, 8.229], [8.475, 10.008, 5.868], [7.844, 1.381, 9.207], [5.623, 1.406, 10.83], [1.513, 9.178, 1.5], [4.33, 6.992, 1.09], [7.151, 5.403, 5.357], [3.705, 6.857, 5.985], [8.156, 3.597, 0.322], [8.487, 9.499, 8.964], [9.425, 1.321, 5.564], [6.34, 9.507, 0.531], [6.894, 2.376, 6.078], [5.12, 4.589, 10.374], [8.214, 2.893, 3.434], [0.482, 6.243, 5.329], [2.555, 1.823, 4.125], [10.493, 0.392, 7.578], [3.841, 10.328, 5.285], [3.529, 1.857, 6.826], [5.991, 5.828, 7.515], [3.431, 10.023, 10.968], [0.351, 4.354, 10.509], [4.113, 7.302, 9.056], [7.014, 0.042, 4.094], [2.711, 10.43, 8.428], [8.254, 0.701, 1.327]], "Ca": [[9.456, 7.163, 7.426], [5.975, 8.157, 4.261], [2.004, 6.582, 2.81], [4.023, 0.22, 2.512], [4.661, 3.931, 4.664], [1.196, 9.509, 5.901], [2.054, 4.693, 7.553], [0.202, 0.108, 3.341], [10.809, 2.675, 1.613], [0.463, 0.225, 10.485], [7.255, 6.99, 10.191], [9.496, 3.995, 7.947], [9.425, 7.872, 3.789], [0.341, 3.453, 4.965], [9.612, 8.726, 0.8], [1.567, 7.082, 10.348], [5.599, 9.837, 8.101], [7.047, 5.76, 2.189], [3.009, 3.731, 1.613]], "N": [[7.667, 0.797, 5.707], [7.507, 1.851, 0.027], [8.807, 3.962, 2.042], [4.448, 2.88, 10.782], [7.868, 9.439, 4.272], [5.174, 2.561, 6.523], [2.401, 0.014, 4.342], [5.335, 5.95, 5.8], [3.027, 8.23, 1.338], [5.052, 10.776, 0.525], [3.497, 9.014, 9.349], [10.21, 10.685, 5.857], [9.235, 0.203, 8.948], [0.683, 5.181, 1.128], [3.666, 0.008, 6.991], [7.245, 3.663, 4.783], [4.08, 6.106, 10.48]], "O": [[2.786, 0.512, 9.858], [7.757, 5.615, 7.088], [7.468, 1.306, 2.856], [0.61, 9.009, 10.967], [10.026, 0.626, 1.334], [0.969, 10.57, 8.101], [5.994, 7.796, 1.096], [1.364, 2.814, 10.686], [5.97, 1.135, 9.033], [9.034, 6.784, 1.668], [2.257, 6.136, 5.15], [7.567, 2.685, 7.92], [9.215, 7.987, 9.516], [10.857, 5.736, 3.746], [9.637, 3.734, 10.295], [10.794, 7.761, 5.751], [3.202, 6.643, 7.672], [3.0, 2.747, 8.269], [10.319, 2.128, 6.902], [4.264, 5.703, 2.378], [1.295, 2.509, 3.131], [5.304, 10.546, 4.259], [2.141, 10.798, 1.217], [0.322, 8.854, 2.747], [7.622, 6.553, 4.178], [10.929, 5.065, 6.48], [9.743, 2.153, 4.069], [7.807, 10.015, 1.305], [0.628, 5.323, 9.115], [3.845, 8.53, 5.453], [5.795, 7.289, 8.452], [6.96, 9.362, 9.858], [8.021, 9.086, 7.294], [2.492, 2.775, 5.638], [6.83, 4.809, 0.037], [3.953, 2.388, 3.196], [5.566, 4.491, 8.632]]}}, "structure_relaxed_by_dft": {"cubic_cell_side_angstrom": 10.984, "positions_angstrom": {"Al": [[2.883, 2.264, 9.921], [10.094, 5.444, 2.08], [5.706, 2.765, 8.233], [8.479, 10.002, 5.864], [7.847, 1.377, 9.202], [5.617, 1.396, 10.816], [1.513, 9.187, 1.516], [4.32, 6.989, 1.093], [7.152, 5.401, 5.357], [3.706, 6.848, 5.974], [8.146, 3.598, 0.32], [8.488, 9.486, 8.959], [9.42, 1.326, 5.563], [6.335, 9.494, 0.53], [6.891, 2.376, 6.081], [5.109, 4.586, 10.362], [8.213, 2.895, 3.431], [0.479, 6.243, 5.32], [2.564, 1.828, 4.113], [10.497, 0.395, 7.573], [3.848, 10.323, 5.284], [3.518, 1.863, 6.826], [5.987, 5.828, 7.514], [3.421, 10.002, 10.964], [0.344, 4.356, 10.501], [4.1, 7.288, 9.05], [7.015, 0.043, 4.097], [2.713, 10.423, 8.424], [8.248, 0.699, 1.329]], "Ca": [[9.479, 7.141, 7.442], [5.989, 8.151, 4.284], [1.986, 6.587, 2.805], [4.023, 0.22, 2.505], [4.658, 3.929, 4.662], [1.196, 9.506, 5.887], [2.04, 4.693, 7.545], [0.201, 0.114, 3.346], [10.807, 2.676, 1.61], [0.464, 0.223, 10.484], [7.258, 6.988, 10.193], [9.509, 3.989, 7.937], [9.421, 7.859, 3.794], [0.348, 3.453, 4.954], [9.608, 8.727, 0.798], [1.548, 7.079, 10.349], [5.595, 9.81, 8.092], [7.038, 5.765, 2.191], [2.989, 3.736, 1.607]], "N": [[7.666, 0.797, 5.704], [7.504, 1.849, 0.029], [8.802, 3.966, 2.039], [4.446, 2.872, 10.754], [7.877, 9.436, 4.263], [5.166, 2.565, 6.531], [2.409, 0.022, 4.34], [5.341, 5.955, 5.79], [3.026, 8.242, 1.33], [5.045, 10.761, 0.52], [3.487, 8.999, 9.342], [10.214, 10.685, 5.849], [9.239, 0.196, 8.948], [0.681, 5.186, 1.125], [3.675, 0.007, 6.99], [7.245, 3.662, 4.785], [4.059, 6.095, 10.48]], "O": [[2.788, 0.5, 9.858], [7.754, 5.615, 7.088], [7.468, 1.307, 2.856], [0.614, 9.01, 10.976], [10.02, 0.624, 1.338], [0.972, 10.556, 8.098], [5.982, 7.785, 1.088], [1.355, 2.814, 10.689], [5.978, 1.123, 9.026], [9.024, 6.788, 1.659], [2.254, 6.138, 5.135], [7.571, 2.684, 7.921], [9.218, 7.976, 9.521], [10.837, 5.737, 3.739], [9.625, 3.74, 10.288], [10.786, 7.76, 5.756], [3.204, 6.625, 7.659], [2.931, 2.732, 8.258], [10.325, 2.126, 6.901], [4.237, 5.705, 2.381], [1.298, 2.509, 3.127], [5.306, 10.538, 4.252], [2.132, 10.806, 1.227], [0.33, 8.851, 2.768], [7.623, 6.543, 4.172], [10.923, 5.059, 6.468], [9.741, 2.159, 4.068], [7.804, 10.007, 1.295], [0.617, 5.328, 9.107], [3.85, 8.525, 5.451], [5.782, 7.288, 8.452], [6.96, 9.344, 9.852], [8.03, 9.073, 7.29], [2.508, 2.788, 5.617], [6.815, 4.801, 0.039], [3.955, 2.395, 3.177], [5.561, 4.49, 8.625]]}}, "run_times": ["melt and quench on the learned potential PET-MAD-S 1.6 (with VASP's single points, to correct its pressure), 6 runs (97 to 102 atoms): 4,440 to 7,702 s each on 4 vCPUs (AMD EPYC).", "r²SCAN+rVV10 relaxation in VASP, 6 runs (97 to 102 atoms): 341 to 1,500 s each on 16 vCPUs (AMD EPYC, Intel Xeon).", "r²SCAN response to a field in VASP, 4 runs (97 to 102 atoms): 665 to 1,636 s each on 16 vCPUs (AMD EPYC, Intel Xeon).", "r²SCAN+rVV10 force constants in VASP, 4 runs (97 to 102 atoms): 429 to 651 s each on 16 vCPUs (AMD EPYC, Intel Xeon).", "r²SCAN+rVV10 elastic constants in VASP, 6 runs (97 to 102 atoms): 612 to 994 s each on 16 vCPUs (AMD EPYC, Intel Xeon).", "HSE06 levels in VASP, 4 runs (97 to 102 atoms): 125 to 236 s each on 16 vCPUs (AMD EPYC, Intel Xeon).", "r²SCAN optical spectrum in VASP, 4 runs (97 to 102 atoms): 575 to 719 s each on 16 vCPUs (AMD EPYC, Intel Xeon)."]}